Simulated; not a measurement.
{"material": "amorphous Y₄₇Hf₃₂Sc₂₁ oxide", "family": "amorphous high-κ oxides", "design": {"base": "Y", "second": "Sc", "second_percent": 21, "third": "Hf", "third_percent": 32, "fourth": null, "fourth_percent": 0, "nitrogen": 0}, "nominal_atomic_percent": {"Hf": 12.03, "O": 62.41, "Sc": 7.89, "Y": 17.67}, "method": "One cell of this glass, which learned potentials quenched from the melt and DFT then relaxed. One cell's values scatter about the glass's. Springs kept the hot anions from pairing. So fast a quench leaves more disorder than a real glass has, and the composition may really crystallise or unmix. VASP then calculated the cells in r²SCAN+rVV10 at one k-point, without spin. A cell counts as relaxed if no force is over 0.15 eV/Å. A learned potential proposes how the ions follow a strain or a field, and directions in which it slides are pinned. That can leave one cell's modulus a fifth too high. The moduli are Voigt's averages, an upper bound. Neighbours are counted within 1.32 times the cation's usual distance to its three nearest anions, and their means are over the cations. The mean bond length averages each kind of bond's median. The formation energy is from the elements' crystals and molecules, whose runs had their own cutoff and k-meshes, with no correction. The electrons' responses are plain r²SCAN's. The spectrum is of independent electrons on a finer mesh, with the empty bands raised by HSE06's shift. Tauc's line is fitted where α is 30,000 to 200,000 per cm, and no gap is given where it ends well below the cells' lowest transitions. The index is at 633 nm, from ε∞ in a finite field, with that spectrum's dispersion.", "check_against_measurements": {"summary": "Against measurements on dense films and bulk glasses of oxides and oxynitrides, this method's mean error, and its root-mean-square error in a change, were: density 1% low and 5% (45 cases); Young's modulus 18% low and 21% (29 cases); index 1% high and 3% (34 cases); dielectric constant κ 3% low and 37% (76 cases); Tauc gap 13% low and 23% (31 cases, and 1 with no value). Over amorphous materials of all sorts, they were 1% high and 2% for 50 bond lengths, and 1% high and 13% for 53 coordination numbers. No formation energy or thermal conductivity was compared.", "properties": {"density": {"bar": "met", "least_change_taken_as_resolved": "12%"}, "Young's modulus": {"bar": "missed, with an error in a change of 21% (23% among films), against a bar of 11% and 64% for predicting no change", "least_change_taken_as_resolved": "26%"}, "refractive index": {"bar": "missed, with an error in a change of 4.1% among films, against a bar of 3.5% and 19% for predicting no change", "least_change_taken_as_resolved": "7%"}, "dielectric constant κ": {"bar": "missed, with an error in a change of 37% (45% among films), against a bar of 15% and 90% for predicting no change", "least_change_taken_as_resolved": "57%"}, "Tauc gap": {"bar": "missed, with an error in a change of 23%, against a bar of 9% and 39% for predicting no change", "least_change_taken_as_resolved": "26%"}, "mean bond length": {"bar": "missed, with an error in a change of 2.7% among films, against a bar of 2% and 22% for predicting no change", "least_change_taken_as_resolved": "4%"}, "mean coordination number": {"bar": "missed, with an error in a change of 13% (15% among films), against a bar of 10% and 69% for predicting no change", "least_change_taken_as_resolved": "17%"}}}, "atoms_in_the_cell": {"Hf": 12, "O": 63, "Sc": 8, "Y": 18}, "density_g_per_cm3": 6.409, "youngs_modulus_gpa": 140.811, "mean_coordination": 6.263, "mean_bond_length_angstrom": 2.197, "formation_energy_ev_per_atom": -3.818, "static_dielectric_constant": 19.726, "refractive_index": 2.046, "tauc_gap_ev": 5.479, "bulk_modulus_gpa": 115.52, "shear_modulus_gpa": 54.29, "electronic_dielectric_constant": 4.065, "hse06_gap_between_levels_at_gamma_ev": 5.407, "failures": [], "structure_from_the_learned_potential": {"cubic_cell_side_angstrom": 10.987, "positions_angstrom": {"Hf": [[5.526, 1.919, 2.581], [6.732, 5.307, 2.956], [2.759, 9.976, 2.415], [7.051, 3.406, 7.369], [0.654, 10.783, 4.802], [9.112, 8.552, 2.889], [4.596, 4.76, 0.613], [3.449, 2.123, 5.307], [9.418, 0.505, 9.014], [4.151, 7.189, 2.996], [2.177, 3.549, 2.134], [9.088, 2.816, 4.308]], "O": [[7.937, 3.466, 9.106], [0.52, 4.676, 8.408], [3.308, 5.898, 7.877], [2.269, 9.465, 4.351], [2.907, 3.648, 6.472], [3.852, 0.344, 6.209], [10.119, 6.782, 3.562], [7.482, 6.732, 9.32], [5.297, 2.315, 7.657], [4.248, 0.329, 2.67], [9.406, 7.424, 1.018], [9.275, 2.902, 2.297], [9.623, 1.568, 10.761], [5.037, 8.709, 4.205], [6.755, 0.778, 3.681], [9.933, 4.452, 10.765], [1.266, 0.298, 2.979], [7.922, 2.242, 5.914], [7.311, 9.41, 1.467], [5.965, 8.803, 9.792], [2.167, 2.787, 3.901], [0.165, 10.504, 9.401], [6.056, 3.746, 1.826], [4.014, 6.699, 10.667], [0.904, 5.064, 1.802], [1.37, 1.259, 6.026], [4.477, 8.892, 1.738], [2.319, 10.363, 0.491], [2.56, 1.865, 9.237], [1.247, 2.153, 0.948], [6.765, 1.316, 0.984], [5.233, 7.427, 6.696], [5.697, 4.85, 7.167], [2.232, 7.791, 2.253], [3.899, 2.706, 1.268], [10.524, 3.946, 4.97], [5.52, 6.392, 1.641], [10.743, 1.905, 8.195], [10.163, 7.624, 8.571], [9.903, 0.922, 4.284], [0.197, 6.692, 6.163], [5.385, 4.434, 9.847], [2.627, 4.433, 10.75], [6.356, 9.86, 6.702], [8.199, 4.655, 4.107], [7.306, 0.524, 8.936], [8.661, 9.714, 10.04], [5.463, 6.045, 4.343], [4.975, 2.847, 4.311], [7.684, 9.375, 4.157], [1.441, 7.562, 10.266], [4.742, 0.165, 10.374], [3.375, 5.297, 2.273], [10.195, 9.83, 1.73], [3.404, 9.608, 8.317], [10.413, 9.144, 4.552], [8.655, 4.757, 6.924], [7.546, 7.147, 3.14], [9.214, 10.269, 7.214], [7.772, 5.274, 1.091], [3.061, 6.886, 4.864], [8.405, 7.542, 6.226], [1.097, 9.464, 6.6]], "Sc": [[2.101, 6.293, 0.641], [10.249, 8.547, 6.693], [6.061, 9.949, 2.92], [9.405, 5.827, 5.426], [3.14, 1.197, 0.075], [6.826, 10.669, 10.801], [4.235, 5.661, 5.993], [6.655, 7.802, 5.153]], "Y": [[3.79, 8.972, 10.437], [9.788, 5.352, 1.868], [10.474, 0.988, 1.816], [5.205, 0.22, 8.119], [1.306, 6.674, 8.21], [7.678, 8.769, 8.267], [3.767, 9.097, 6.06], [1.075, 7.497, 4.252], [0.628, 3.28, 6.667], [1.672, 0.11, 7.996], [3.761, 3.676, 8.552], [9.197, 5.435, 8.924], [10.605, 8.822, 10.691], [7.848, 0.04, 5.536], [7.227, 7.413, 0.487], [5.333, 6.486, 8.761], [0.439, 3.074, 10.074], [7.938, 3.115, 0.28]]}}, "structure_relaxed_by_dft": {"cubic_cell_side_angstrom": 10.98, "positions_angstrom": {"Hf": [[5.514, 1.929, 2.586], [6.718, 5.305, 2.965], [2.746, 9.971, 2.414], [7.051, 3.406, 7.368], [0.649, 10.782, 4.796], [9.103, 8.541, 2.888], [4.601, 4.766, 0.617], [3.445, 2.116, 5.303], [9.414, 0.5, 9.002], [4.153, 7.191, 2.997], [2.178, 3.557, 2.116], [9.063, 2.801, 4.301]], "O": [[7.939, 3.461, 9.103], [0.522, 4.67, 8.407], [3.303, 5.897, 7.879], [2.262, 9.463, 4.344], [2.911, 3.656, 6.46], [3.85, 0.335, 6.203], [10.103, 6.775, 3.567], [7.48, 6.719, 9.312], [5.294, 2.309, 7.651], [4.235, 0.342, 2.661], [9.402, 7.413, 1.024], [9.267, 2.894, 2.29], [9.62, 1.566, 10.747], [5.038, 8.715, 4.204], [6.756, 0.798, 3.689], [9.929, 4.443, 10.769], [1.262, 0.306, 2.975], [7.919, 2.237, 5.921], [7.315, 9.396, 1.47], [5.958, 8.788, 9.784], [2.181, 2.794, 3.888], [0.167, 10.49, 9.388], [6.056, 3.745, 1.829], [4.014, 6.691, 10.672], [0.906, 5.081, 1.818], [1.39, 1.268, 6.013], [4.475, 8.898, 1.743], [2.31, 10.356, 0.486], [2.557, 1.868, 9.231], [1.253, 2.152, 0.944], [6.749, 1.301, 0.991], [5.227, 7.414, 6.689], [5.688, 4.845, 7.159], [2.233, 7.798, 2.244], [3.903, 2.712, 1.263], [10.511, 3.935, 4.953], [5.521, 6.399, 1.651], [10.732, 1.894, 8.174], [10.147, 7.626, 8.564], [9.894, 0.915, 4.292], [0.202, 6.683, 6.157], [5.385, 4.429, 9.842], [2.624, 4.426, 10.769], [6.358, 9.826, 6.694], [8.193, 4.648, 4.103], [7.304, 0.514, 8.917], [8.651, 9.708, 10.036], [5.447, 6.051, 4.345], [4.975, 2.865, 4.317], [7.679, 9.383, 4.147], [1.449, 7.565, 10.253], [4.74, 0.156, 10.363], [3.38, 5.305, 2.274], [10.196, 9.82, 1.735], [3.402, 9.591, 8.307], [10.409, 9.134, 4.544], [8.648, 4.753, 6.922], [7.542, 7.14, 3.158], [9.21, 10.258, 7.21], [7.759, 5.273, 1.093], [3.06, 6.9, 4.875], [8.407, 7.54, 6.216], [1.093, 9.471, 6.587]], "Sc": [[2.098, 6.296, 0.639], [10.245, 8.547, 6.681], [6.058, 9.959, 2.914], [9.4, 5.82, 5.416], [3.142, 1.195, 0.077], [6.821, 10.655, 10.794], [4.226, 5.637, 5.986], [6.648, 7.811, 5.155]], "Y": [[3.779, 8.961, 10.429], [9.775, 5.332, 1.878], [10.468, 0.988, 1.805], [5.202, 0.208, 8.107], [1.307, 6.676, 8.197], [7.686, 8.752, 8.265], [3.751, 9.072, 6.058], [1.074, 7.483, 4.233], [0.625, 3.286, 6.654], [1.674, 0.114, 7.99], [3.763, 3.674, 8.547], [9.196, 5.427, 8.929], [10.596, 8.816, 10.69], [7.843, 0.04, 5.542], [7.224, 7.4, 0.485], [5.328, 6.489, 8.748], [0.433, 3.06, 10.06], [7.925, 3.113, 0.286]]}}, "run_times": ["melt and quench on the learned potential PET-MAD-S 1.6 (with VASP's single points, to correct its pressure), 6 runs (101 to 104 atoms): 7,435 to 10,806 s each on 4 vCPUs (AMD EPYC).", "r²SCAN+rVV10 relaxation in VASP, 6 runs (101 to 104 atoms): 522 to 2,285 s each on 16 vCPUs (AMD EPYC, Intel Xeon).", "r²SCAN response to a field in VASP, 4 runs (101 atoms): 1,221 to 2,786 s each on 16 vCPUs (AMD EPYC, Intel Xeon).", "r²SCAN+rVV10 force constants in VASP, 4 runs (101 atoms): 720 to 1,327 s each on 16 vCPUs (AMD EPYC, Intel Xeon).", "r²SCAN+rVV10 elastic constants in VASP, 6 runs (101 to 104 atoms): 1,027 to 1,600 s each on 16 vCPUs (AMD EPYC, Intel Xeon).", "HSE06 levels in VASP, 4 runs (101 atoms): 280 to 375 s each on 16 vCPUs (AMD EPYC, Intel Xeon).", "r²SCAN optical spectrum in VASP, 4 runs (101 atoms): 731 to 1,189 s each on 16 vCPUs (AMD EPYC, Intel Xeon)."]}